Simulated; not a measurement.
{"formula": "Sb8Se3S9", "space_group": "P-1", "property": "band gap", "method": {"name": "HSE06, without phonons or spin–orbit coupling, but for the values that name the coupling", "program": "dft", "known_error": "In our tests on 150 semiconductors to which it gave 1 to 4 eV, HSE06 missed the measured gap by 0.3 eV on average, and was up to about 1 eV too narrow in ionic ones."}, "notes": ["HSE06's band edges were sought on its k-mesh, at points where the ground state's bands lie at or near their edges, and where its own levels pointed to a narrower gap. So a place that symmetry doesn't fix is usually taken from those bands, and is only rough.", "The change that spin–orbit coupling makes to the gap is from HSE06 made self-consistent with it.", "In our tests on 16 gaps under 4 eV, HSE06 with the coupling was 0.2 eV narrower than measured on average, and it can be 1 eV narrower in an ionic crystal.", "Coordinates of k are in the reciprocal axes of the conventional cell."], "structure": {"cell": {"a": 7.746, "b": 11.295, "c": 12.222, "alpha": 90.31, "beta": 108.35, "gamma": 90}, "sites": [["Sb", "2i", 0.0511, 0.4671, 0.3536], ["Sb", "2i", 0.113, 0.3342, 0.9701], ["Sb", "2i", 0.1396, 0.8228, 0.5312], ["Sb", "2i", 0.2049, 0.96, 0.1508], ["Sb", "2i", 0.3083, 0.0334, 0.8532], ["Sb", "2i", 0.3606, 0.168, 0.473], ["Sb", "2i", 0.3928, 0.6721, 0.0293], ["Sb", "2i", 0.4448, 0.5336, 0.6462], ["Se", "2i", 0.0186, 0.1958, 0.7832], ["Se", "2i", 0.0961, 0.8691, 0.944], ["Se", "2i", 0.2711, 0.3048, 0.2863], ["S", "2i", 0.0633, 0.0613, 0.3783], ["S", "2i", 0.1461, 0.3757, 0.5458], ["S", "2i", 0.187, 0.5591, 0.1204], ["S", "2i", 0.2284, 0.6893, 0.7044], ["S", "2i", 0.3143, 0.4431, 0.8739], ["S", "2i", 0.3492, 0.6203, 0.4515], ["S", "2i", 0.3983, 0.1231, 0.0468], ["S", "2i", 0.4345, 0.9414, 0.6212], ["S", "2i", 0.4776, 0.8063, 0.2051]], "relaxed_in": "r²SCAN+rVV10", "starting_structure": "an ordered model of a disordered alloy, made by putting other elements into a structure from the Materials Project or the Crystallography Open Database and relaxing it with the learned potential PET-OMat"}, "values": {"band_gap_eV": 1.68, "gap_type": "indirect", "valence_top_at": "near k = (0.01, −0.16, 0.43)", "conduction_bottom_at": "zone-boundary point k = (0, 0.5, 0)", "least_direct_gap_eV": 1.8, "least_direct_gap_at": "near k = (0, 0.26, −0.23)", "band_gap_with_spin_orbit_eV": 1.63, "least_direct_gap_with_spin_orbit_eV": 1.73}, "ground_state": {"method": "r²SCAN+rVV10", "program": "dft", "energy_above_hull_meV_per_atom": 4, "band_gap_eV": 1.31, "band_gap_with_spin_orbit_eV": 1.27, "magnetic_order": "none"}, "run_times": {"this_property": ["HSE06 single point with band energies, 2 runs (40 atoms): 54 s (4 k-points, bands at 3 k-points) and 69 s (6 k-points, bands at 8 k-points) on 32 vCPUs (AMD EPYC).", "HSE06+SOC single point with band energies (40 atoms, 4 k-points, bands at 3 k-points): 6.0 min on 32 vCPUs (AMD EPYC).", "Together these used 4.3 vCPU-hours."]}}